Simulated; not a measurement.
{"formula": "Pt6Zn5Al", "space_group": "Immm", "property": "plasma frequency and Fermi velocity", "method": {"name": "r²SCAN", "program": "The DFT code and BoltzTraP2 26.3.1", "known_error": "In our tests on 28 metals, its plasma frequencies missed the measured ones by 13% in the median and were mostly too high, most of all in the magnets Fe and FeSn, at 1.7 and 2.6 times the measured."}, "notes": ["BoltzTraP2 interpolated the bands from 4163 irreducible k-points. The sums over the Fermi surface are at 300 K, without spin–orbit coupling. The plasma frequency is Drude's, unscreened. All electrons are taken to have one mean free path λ, which isn't calculated. Correlations that make electrons heavier are left out."], "structure": {"cell": {"a": 4.034, "b": 6.974, "c": 12.083}, "sites": [["Pt", "4g", 0, 0.2616, 0], ["Pt", "8l", 0, 0.2445, 0.3346], ["Zn", "2b", 0, 0.5, 0.5], ["Zn", "4i", 0, 0, 0.163], ["Zn", "4j", 0.5, 0, 0.3276], ["Al", "2c", 0.5, 0.5, 0]], "relaxed_in": "r²SCAN", "starting_structure": "a calculated one from the Alexandria database"}, "values": {"plasma_frequency_eV": 6.94, "rms_fermi_velocity_1e5_m_per_s": 12.0, "resistivity_times_mean_free_path_1e-16_ohm_m2": 12.6, "lowest_plasma_frequency_eV": 5.83, "highest_plasma_frequency_eV": 8.57, "resistivity_times_mean_free_path_along_best_axis_1e-16_ohm_m2": 8.3, "resistivity_times_mean_free_path_along_worst_axis_1e-16_ohm_m2": 18.0}, "ground_state": {"method": "r²SCAN", "program": "dft", "energy_above_hull_meV_per_atom": 0, "magnetic_order": "none"}, "notes_on_the_results": {"notes": ["The plasma frequency is 8.57 eV along b, 6.10 along a and 5.83 along c, with a root mean square of 6.94. On their own k-mesh, these sums have 0.18 states per eV and atom at the Fermi level.", "The resistivity times λ is 8.30 × 10⁻¹⁶ Ω m² along b, 16.3 along a and 18.0 along c, with a harmonic mean of 12.6."]}, "run_times": {"this_property": ["r²SCAN single point with band energies, 13 runs (12 atoms, 300 k-points): from 12 s (bands at 93 k-points) to 32 s (bands at 1,040 k-points) on 16 vCPUs, summing to 5.2 min.", "BoltzTraP2, band interpolation and Boltzmann transport, 4 runs (12 atoms, 5 bands): from 9 s (221 irreducible k-points) to 17 s (1,513 irreducible k-points) on 4 vCPUs (AMD EPYC), summing to 45 s.", "BoltzTraP2, band interpolation and Boltzmann transport (12 atoms, 5 bands, 4,163 irreducible k-points): 89 s on 32 vCPUs (AMD EPYC).", "Together these used 2.2 vCPU-hours."]}}